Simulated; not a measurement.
{"formula": "BaLa4Cr4TiO15", "space_group": "Cmmm", "property": "magnetic ordering temperature, exchange couplings and magnons", "method": {"name": "r²SCAN linear response, with a classical Monte Carlo", "program": "The DFT code and UppASD 6.0.2", "known_error": "On insulators it came within a fifth of the measured ordering temperature for 10 of 16 in our first test, but within a quarter for only 3 of 11 in a second, where it gave 0.5 to 5 times the measured one."}, "notes": ["The spins are turned slightly, with all the electrons free to relax, and the energy is mapped on E = −Σ J e·e over pairs of unit vectors, so a positive J favours parallel spins.", "The magnons are from linear spin-wave theory without anisotropy.", "The response is on a k-mesh of 36 points, with 512 empty bands and a smearing of 0.05 eV.", "The response leaves out the U with which the crystal was relaxed.", "The Curie–Weiss temperature is much rougher than an ordering temperature, and can have the wrong sign where couplings compete.", "A coupling's neighbours are the number of such pairs that an atom of its first site has, on average.", "With the same couplings, quantum spins S would have mean-field and Curie–Weiss temperatures (S + 1)/S times as large as these classical ones.", "For Cr, Mn, Fe and Ni, r²SCAN's couplings are about 1.1 to 1.7 times too strong (judging by Alaei et al., arXiv:2504.15764). Classical spins order too low, which partly hides that in the temperature.", "An element's sites are numbered as they come in the structure.", "The remaining notes are on the crystal's structure and ground state.", "In our tests on oxides, the gap in r²SCAN with a U missed measured ones by 0.5 eV on average, and was about as often too wide as too narrow.", "r²SCAN+U can choose the wrong magnetic order, or give one to a crystal that really has none."], "structure": {"cell": {"a": 5.537, "b": 27.493, "c": 3.899}, "sites": [["Ba", "2a", 0, 0, 0], ["La", "4i", 0, 0.1997, 0], ["La", "4i", 0, 0.3969, 0], ["Cr", "4j", 0, 0.101, 0.5], ["Cr", "4j", 0, 0.2994, 0.5], ["Ti", "2c", 0.5, 0, 0.5], ["O", "2b", 0.5, 0, 0], ["O", "4f", 0.25, 0.25, 0.5], ["O", "4i", 0, 0.1049, 0], ["O", "4i", 0, 0.3004, 0], ["O", "8q", 0.2375, 0.4478, 0.5], ["O", "8q", 0.2498, 0.3492, 0.5]], "relaxed_in": "r²SCAN+U (U = 1 eV on Cr and 1.4 eV on Ti)", "starting_structure": "a calculated one from the Materials Project"}, "values": {"neel_temperature_K": 266, "mean_field_temperature_K": 444, "curie_weiss_temperature_K": -487, "model_keeps_the_order": true, "magnon_bandwidth_meV": 88, "fastest_magnon_speed_km_per_s": 29, "slowest_magnon_speed_km_per_s": 16, "mean_spins_with_what_they_induce_μB": {"Cr1": 2.92, "Cr2": 2.91}, "chief_couplings": [{"pair": "Cr2–Cr2", "distance_Å": 3.88, "neighbours": 2, "spins": "opposed", "J_meV": -25.0}, {"pair": "Cr2–Cr2", "distance_Å": 3.9, "neighbours": 2, "spins": "opposed", "J_meV": -21.7}, {"pair": "Cr1–Cr2", "distance_Å": 3.89, "neighbours": 2, "spins": "opposed", "J_meV": -21.8}, {"pair": "Cr1–Cr2", "distance_Å": 5.51, "neighbours": 4, "spins": "parallel", "J_meV": -0.7}, {"pair": "Cr1–Cr1", "distance_Å": 3.9, "neighbours": 2, "spins": "opposed", "J_meV": -26.0}, {"pair": "Cr1–Cr1", "distance_Å": 5.54, "neighbours": 2, "spins": "parallel", "J_meV": -2.1}, {"pair": "Cr1–Cr1", "distance_Å": 5.55, "neighbours": 1, "spins": "opposed", "J_meV": -2.6}]}, "ground_state": {"method": "r²SCAN+U", "program": "dft", "energy_above_hull_meV_per_atom": 29, "magnetic_order": "antiferromagnetic"}, "notes_on_the_results": {"notes": ["In this calculation it is an insulator.", "All of one atom's couplings add up to: Cr1 +91.3, Cr2 +130 meV. In such a sum each counts as positive where it favours this order. The model fades them out between 7 and 14 Å, and each sum is of the faded ones, though the chief couplings are given whole. In the model, parallel spins lie 118 meV per spin above this order, with the structure held.", "In the model this order is stable against every small turn, so no spiral, canting or other order lies lower."]}, "run_times": {"this_property": ["r²SCAN single point (50 atoms, 36 k-points, spin-polarised, light settings): 23 s on 16 vCPUs (Intel Xeon).", "r²SCAN single point with exchange couplings (50 atoms, 36 k-points, spin-polarised): 29 min on 16 vCPUs (Intel Xeon).", "UppASD, classical Heisenberg Monte Carlo temperature scan with the model's ground state and spin waves (8 spins and 564 couplings per cell, supercells of some thousands of spins): 30 s on 16 vCPUs (AMD EPYC).", "Together these used 8.0 vCPU-hours."]}}